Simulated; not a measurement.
{"formula": "Ca3GdTi4O12", "space_group": "Pm", "property": "relaxed structure and formation energy", "method": {"name": "r²SCAN+U (U = 1.4 eV on Ti)", "program": "dft", "known_error": "On oxides and halides with a U in our tests, it missed measured formation enthalpies by 0.03 eV per atom and volumes by 1% on average. Its competing phases and elements may have used any of our builds. Put on one zero, their energies agreed within 0.13 meV per atom in nine of ten, but about one magnetic run in fifty ended in another state."}, "notes": ["A learned potential took the relaxation's first steps, and DFT finished it. No distortion of lower symmetry was looked for, except any that an order of spins or orbitals brings, so the crystal may be unstable against one.", "The hull is built from a list of measured and predicted phases of these elements, in the same method. Most of those were relaxed by a learned potential and then loosely by DFT, which in a few left the potential's cell as it was.", "The energies of the metals with a U, and of O₂, F₂ and Cl₂, each have a shift that is fitted to measured formation enthalpies.", "The states at the Fermi level are averaged over about 0.1 eV.", "A label such as Ca1 counts that element's sites, in the structure's order.", "Our list of phases has no other structure of this formula, so none was compared.", "r²SCAN+U can choose the wrong magnetic order, or give one to a crystal that really has none."], "caution": "Some of these results are doubtful; see the notes after them.", "structure": {"cell": {"a": 5.375, "b": 7.664, "c": 5.49, "beta": 90.16}, "sites": [["Ca", "1a", 0, 0, 0], ["Ca", "1a", 0.4816, 0, 0.4982], ["Ca", "1b", 0.5027, 0.5, 0.5914], ["Gd", "1b", 0.9817, 0.5, 0.0986], ["Ti", "2c", 0.4898, 0.2473, 0.0436], ["Ti", "2c", 0.9936, 0.2475, 0.5473], ["O", "1a", 0.5706, 0, 0.068], ["O", "1a", 0.9098, 0, 0.5661], ["O", "1b", 0.0741, 0.5, 0.522], ["O", "1b", 0.4035, 0.5, 0.0214], ["O", "2c", 0.1952, 0.2122, 0.2492], ["O", "2c", 0.2875, 0.2072, 0.7508], ["O", "2c", 0.703, 0.2977, 0.3318], ["O", "2c", 0.7897, 0.296, 0.8403]], "relaxed_in": "r²SCAN+U (U = 1.4 eV on Ti)", "before_relaxation": {"source": "a guess, made by putting other elements into another crystal's structure, and relaxing or resizing it with learned potentials", "space_group": "Pm", "cell": {"a": 5.37, "b": 7.664, "c": 5.497, "beta": 90.19}, "sites": [["Ca", "1a", 0, 0, 0], ["Ca", "1a", 0.4804, 0, 0.4978], ["Ca", "1b", 0.5006, 0.5, 0.5884], ["Gd", "1b", 0.9812, 0.5, 0.0967], ["Ti", "2c", 0.4894, 0.2474, 0.0419], ["Ti", "2c", 0.9923, 0.2477, 0.5456], ["O", "1a", 0.5683, 0, 0.065], ["O", "1a", 0.9108, 0, 0.5634], ["O", "1b", 0.0711, 0.5, 0.5209], ["O", "1b", 0.4033, 0.5, 0.0206], ["O", "2c", 0.1954, 0.2134, 0.2481], ["O", "2c", 0.2854, 0.2084, 0.7499], ["O", "2c", 0.703, 0.2971, 0.3286], ["O", "2c", 0.7881, 0.296, 0.8379]]}}, "values": {"formation_energy_eV_per_atom": -3.481, "energy_above_hull_meV_per_atom": 0, "band_gap_eV": 0.0, "states_at_fermi_level_per_eV_per_atom": 0.16, "unenhanced_sommerfeld_coefficient_mJ_per_K2_per_mol_of_atoms": 0.37, "density_g_per_cm3": 4.85, "volume_Å3_per_atom": 11.31, "magnetic_order": "ferromagnetic", "kind_of_order_is_decided_in_this_method": true, "net_moment_μB_per_formula_unit": 6.0, "dimensions_of_bonding": 3, "is_polar": true, "nearest_neighbours_Å": {"Ti–O": 1.95, "Gd–O": 2.31, "Ca–O": 2.33}, "neighbours": {"Ca1, Ca2 and Ca3": "8 O at 2.33 to 2.73 Å [2 more O at 3.09 to 3.17 Å]", "Gd": "8 O at 2.31 to 2.62 Å [2 more O at 3.14 to 3.21 Å]", "Ti1 and Ti2": "6 O at 1.95 to 2.00 Å [TiO₆ octahedron]", "O1 and O2": "2 Ti at 1.95 Å (153° apart) and 2 Ca at 2.33 to 2.43 Å", "O3 and O4": "2 Ti at 1.99 to 2.00 Å (152 to 154° apart), 1 Ca at 2.33 to 2.42 Å and 1 Gd at 2.31 to 2.38 Å", "O5 and O8": "2 Ti at 1.97 to 2.00 Å (150 to 154° apart), 2 Ca at 2.37 to 2.68 Å and 1 Gd at 2.35 to 2.62 Å", "O6": "2 Ti at 1.96 Å (153° apart) and 3 Ca (1 at 2.35, 1 at 2.61 and 1 at 2.67 Å)", "O7": "2 Ti at 1.99 Å (152° apart), 2 Ca at 2.37 and 2.73 Å and 1 Gd at 2.51 Å"}, "shortest_distances_of_other_pairs_Å": {"Ca–Ti": 3.13, "Gd–Ti": 3.13, "Ca–Gd": 3.74, "Ca–Ca": 3.76, "Ti–Ti": 3.79}, "lowest_mixture_of_other_formulas": [{"formula": "CaTiO3", "space_group": "Pnma", "share_of_atoms": 0.5, "formation_energy_eV_per_atom": -3.455, "structure_is_from": "the Materials Project"}, {"formula": "CaGdTi2O6", "space_group": "Pc", "share_of_atoms": 0.5, "formation_energy_eV_per_atom": -3.504, "structure_is_by_analogy": true}], "energy_above_that_mixture_meV_per_atom": -2}, "notes_on_the_results": {"notes": ["Through its 8 O, Ca1 shares faces with 2 Ti, edges with 2 Ca, 2 Gd and 4 Ti, and corners with 6 Ca and 2 Ti. Through its 8 O, Ca2 shares faces with 2 Ti, edges with 4 Ca and 4 Ti, and corners with 2 Ca, 4 Gd and 2 Ti. Through its 8 O, Ca3 shares faces with 2 Ti, edges with 2 Ca, 2 Gd and 4 Ti, and corners with 4 Ca, 2 Gd and 2 Ti. Through its 8 O, Gd shares faces with 2 Ti, edges with 4 Ca and 4 Ti, and corners with 6 Ca and 2 Ti. Through its 6 O, Ti1 shares faces with 2 Ca, edges with 2 Ca and 2 Gd, and corners with 2 Ca and 6 Ti (Ti–O–Ti 150 to 154°). Through its 6 O, Ti2 shares faces with 1 Ca and 1 Gd, edges with 4 Ca, and corners with 1 Ca, 1 Gd and 6 Ti (Ti–O–Ti 150 to 154°).", "The formation energy is relative to fcc Ca, ferromagnetic hcp Gd, Ti's fitted energy and O₂'s fitted energy.", "The relaxed crystal is itself among the listed phases, one built by analogy with a form of Ca₃YTi₄O₁₂.", "Occupations of the d shells' natural orbitals, out of 1 for each spin, with U = 1.4 eV on Ti: Ti1, majority 0.29, 0.28 × 2, 0.23, 0.19 and minority 0.27 × 2, 0.15 × 2, 0.14; Ti2, majority 0.33, 0.28 × 2, 0.21, 0.19 and minority 0.27 × 2, 0.15 × 2, 0.14.", "The electrons with a U may settle in several states, and this is the lowest that a search found in this cell.", "Its Fermi level lies about 0.6 eV above a gap of about 2.8 eV, with 1 electron between them for every 20 atoms.", "The crystal comes out as a metal with its U, which suits insulators: a U favours moments, and an order of charges or orbitals that would open a gap can be missed."]}, "run_times": {"relaxation_and_ground_state": ["The learned potential PET-OMat, first guess at the structure, which DFT may not use (20 atoms): 9 s on 4 vCPUs (Intel Xeon).", "r²SCAN+U single point, 4 runs (20 atoms, spin-polarised): from 17 s to 38 s (both of those: 24 k-points, light settings) on 4 vCPUs, summing to 2.0 min.", "r²SCAN+U single point, 45 runs (spin-polarised): from 16 s (20 atoms, 144 k-points, light settings) to 3.7 min (40 atoms, 250 k-points) on 16 vCPUs, summing to 36 min.", "r²SCAN+U search for the lowest filling of the orbitals, 2 runs (20 atoms, 12 k-points, spin-polarised, light settings): 46 to 50 s each on 4 vCPUs.", "r²SCAN+U relaxation, 4 runs (spin-polarised): from 48 s (20 atoms, 180 k-points, 5 steps) to 7.1 min (40 atoms, 250 k-points, 11 steps) on 16 vCPUs, summing to 16 min.", "r²SCAN+U single point (40 atoms, 54 k-points, spin-polarised, light settings): 37 s on 16 vCPUs (AMD EPYC).", "r²SCAN+U single point with band energies, 2 runs (20 atoms, 500 k-points, spin-polarised): 65 s (bands at 5 k-points) and 97 s (bands at 260 k-points) on 16 vCPUs.", "Together these used 15 vCPU-hours."]}}